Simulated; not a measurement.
{"formula": "Ce(IO3)4", "space_group": "P4_2/n", "property": "relaxed structure and formation energy", "method": {"name": "r²SCAN+rVV10", "program": "our DFT code", "known_error": "On crystals of molecules or chains in our tests, it missed measured formation enthalpies by 0.07 eV per atom and volumes by 3% on average. Its competing phases and elements may have used any of our builds. Put on one zero, their energies agreed within 0.13 meV per atom in nine of ten, but about one magnetic run in fifty ended in another state."}, "notes": ["The values with spin–orbit coupling rest on a further run, with no atom moved. All the others leave it out. In our tests on six compounds, our DFT code and VASP differed by 0.01 eV per atom on average in the coupling's effect on the formation energy.", "The hull is built from a list of measured and predicted phases of these elements, in the same method. Most of those were relaxed by a learned potential and then loosely by DFT, which in a few left the potential's cell as it was.", "A label such as O1 counts that element's sites, in the structure's order.", "The formation energy is relative to fcc Ce, solid I₂ and O₂ molecules.", "The gap in r²SCAN+rVV10 is typically 20 to 30% too narrow, by our tests.", "With spin–orbit coupling a gap in r²SCAN+rVV10 is usually too narrow, so it needn't be nearer the real one than the gap without."], "caution": "Some of these results are doubtful; see the notes after them.", "values": {"formation_energy_eV_per_atom": -0.94, "energy_above_hull_meV_per_atom": 0, "cohesive_energy_eV_per_atom": 3.55, "band_gap_eV": 1.89, "gap_is_direct": true, "least_direct_gap_eV": 1.89, "density_g_per_cm3": 5.48, "volume_Å3_per_atom": 14.98, "magnetic_order": "none", "formation_energy_with_spin_orbit_eV_per_atom": -0.926, "band_gap_with_spin_orbit_eV": 1.76, "least_direct_gap_with_spin_orbit_eV": 1.76, "dimensions_of_bonding": 1, "is_polar": false, "nearest_neighbours_Å": {"I–O": 1.8, "Ce–O": 2.34}, "neighbours": {"Ce": "8 O (4 at 2.34 and 4 at 2.36 Å)", "I": "3 O (1 at 1.80, 1 at 1.82 and 1 at 1.84 Å) [IO₃ trigonal pyramid]", "O1": "1 I at 1.82 Å and 1 Ce at 2.34 Å", "O2": "1 I at 1.84 Å and 1 Ce at 2.36 Å", "O3": "1 I at 1.80 Å"}, "lowest_mixture_of_other_formulas": [{"formula": "Ce2O(IO3)6", "space_group": "Pnma", "share_of_atoms": 0.794, "formation_energy_eV_per_atom": -1.098}, {"formula": "I2O5", "space_group": "P2_1/c", "share_of_atoms": 0.206, "formation_energy_eV_per_atom": -0.289, "structure_is_from": "the Materials Project"}], "energy_above_that_mixture_meV_per_atom": -8}, "measured": ["Measured at an unlisted temperature: a = 9.900 Å and c = 5.320 Å (Cromer and Larson, Acta Crystallographica 9, 1015, 1956; COD 2310549). The relaxed volume is 2.3% smaller. In the measured cell, the relaxed fractional coordinates put every atom within 0.13 Å of its measured place.", "Measured: volume 15.34 Å³/atom (diffraction)."], "structure": {"origin_choice": 2, "cell": {"a": 9.792, "c": 5.312}, "sites": [["Ce", "2a", 0.25, 0.25, 0.25], ["I", "8g", 0.0287, 0.7483, 0.2159], ["O", "8g", 0.055, 0.3357, 0.0486], ["O", "8g", 0.0926, 0.3255, 0.557], ["O", "8g", 0.1262, 0.8357, 0.7529]], "relaxed_in": "r²SCAN+rVV10", "before_relaxation": {"source": "a measured one from the Crystallography Open Database", "space_group": "P4_2/n", "origin_choice": 2, "cell": {"a": 9.9, "c": 5.32}, "sites": [["Ce", "2a", 0.25, 0.25, 0.25], ["I", "8g", 0.0269, 0.7486, 0.2133], ["O", "8g", 0.06, 0.3326, 0.052], ["O", "8g", 0.0996, 0.317, 0.567], ["O", "8g", 0.1327, 0.836, 0.732]]}}, "notes_on_the_results": {"notes": ["DFT reaches this structure both by itself and after a learned potential has taken the relaxation's first steps. No distortion of lower symmetry was looked for, except any that an order of spins or orbitals brings, so the crystal may be unstable against one.", "Through its 8 O, Ce shares corners with 8 I. Through its 3 O, I shares corners with 2 Ce.", "The strongest bonds, judged by their lengths, form chains, and the shortest contact between those is O–O at 2.66 Å.", "Another structure of this formula, one built by analogy with a form of ZrI₄O₁₂, in space group P4/n, lies 11 meV per atom above the crystal.", "The relaxed crystal is itself among the listed phases, one from the Materials Project, and the Materials Project or the COD lists a sample in its space group.", "No moments survive from a start with parallel spins.", "The band gap is direct, at Γ.", "Its band edges weren't searched for again with spin–orbit coupling, so its gap with that may be too wide."]}, "run_times": {"relaxation_and_ground_state": ["The learned potential PET-MAD, first guess at the structure, which DFT may not use (34 atoms): 13 s on 4 vCPUs (AMD EPYC).", "Our DFT code, r²SCAN+rVV10 single point, 2 runs (34 atoms, 24 k-points, spin-polarised): 13 s each on 16 vCPUs (AMD EPYC).", "Our DFT code, r²SCAN+rVV10 single point (34 atoms, 12 k-points): 25 s on 4 vCPUs (AMD EPYC).", "Our DFT code, r²SCAN+rVV10 relaxation, 4 runs (34 atoms): from 11 s (72 k-points, 2 steps) to 22 s (12 k-points, 7 steps) on 16 vCPUs (AMD EPYC), summing to 60 s.", "Our DFT code, r²SCAN+rVV10 single point with band energies, 2 runs (34 atoms, 24 k-points): 11 s (bands at 3 k-points) and 14 s (bands at 41 k-points) on 16 vCPUs (AMD EPYC).", "Our DFT code, r²SCAN+rVV10+SOC single point with band energies (34 atoms, 12 k-points, bands at 10 k-points): 31 s on 16 vCPUs (AMD EPYC).", "Together these used 40 vCPU-minutes."]}}